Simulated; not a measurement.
{"formula": "RbMgF3", "space_group": "Pm-3m", "property": "lattice thermal conductivity", "of": {"temperature_K": 300}, "method": {"name": "the phonons' Boltzmann equation with three-phonon, four-phonon and isotope scattering, and wave-like tunnelling between branches, on forces from r²SCAN", "program": "The DFT code, phono3py 4.13 and FourPhonon 1.3, with our own scripts for the force constants", "known_error": "In our test of r²SCAN near 300 K on 44 crystals that are bonded in three dimensions, it lay typically 13% above single crystals' measured values and 50% above polycrystals', and one in ten was off by a factor of 2."}, "notes": ["The crystal is taken as perfectly ordered, and any mixing of its elements on one kind of site, as in a solid solution, would usually lower the conductivity, and greatly if their masses differ widely.", "The conductivity is a mean over directions, for the perfect lattice as it is at 0 K, whether or not that survives to this temperature.", "The force constants were fitted to the forces in 74 randomly displaced supercells, with Born charges found by perturbation theory with r²SCAN.", "The strongest bonds set the cubic forces' share, which says little of a loosely held atom.", "The carriers' medians are weighted by the heat that each mode carries, and that of the free path needn't be the product of the other two. These medians follow whichever modes still carry the heat, so more scattering can raise them.", "Branches are counted from the lowest at each wavevector.", "The phonons' mesh has 2,197 wavevectors, and a listed mode's share of the heat is that of all its equivalent wavevectors together. The modes nearest Γ also stand for the longer waves that the mesh misses, so their shares, and those of the lowest frequencies, depend on the mesh.", "Tunnelling between branches is in the conductivity, and is left out of the shares of the heat and of the medians.", "Wavevectors q are in the reciprocal axes of the conventional cell.", "The remaining notes are on the crystal's structure and ground state.", "The gap of a halide in r²SCAN is typically 25 to 35% too narrow, by our tests."], "values": {"conductivity_W_per_m_K": 5.9, "isotopically_pure_conductivity_W_per_m_K": 6.0, "conductivity_in_100_nm_grains_W_per_m_K": 4.7, "frequency_below_which_heat_is_carried_in_100_nm_grains_cm-1": {"50%": 164, "90%": 302}, "percent_of_heat_by_the_lowest_three_branches_in_100_nm_grains": 48, "lattice_thermal_diffusivity_mm2_per_s": 2.2, "isochoric_heat_capacity_MJ_per_m3_K": 2.7, "heat_carriers": {"median_free_path_nm": 8.2, "median_speed_km_per_s": 2.8, "median_lifetime_ps": 3.6, "percent_of_heat_capacity_that_carries_half_the_heat": 3.4}, "frequency_below_which_heat_is_carried_cm-1": {"50%": 95, "90%": 289}, "percent_of_heat_by_frequency_cm-1": {"0 to 50": 25, "50 to 100": 28, "100 to 150": 5, "150 to 200": 12, "200 to 250": 13, "250 to 300": 9, "300 to 350": 3, "350 to 400": 4, "over 400": 2}, "percent_of_heat_by_branch": {"1": 17, "2": 21, "3": 20, "4": 3, "5": 5, "6": 5, "7 to 15": 28}, "modes_that_carry_the_most_heat": [{"branch": 3, "at": "q = (1/13, 1/13, 0)", "equivalent_wavevectors": 12, "frequency_cm-1": 51, "speed_km_per_s": 5.5, "lifetime_ps": 16, "percent_of_heat": 4.5}, {"branch": 3, "at": "q = (1/13, 0, 0)", "equivalent_wavevectors": 6, "frequency_cm-1": 35, "speed_km_per_s": 5.4, "lifetime_ps": 24, "percent_of_heat": 3.9}, {"branch": 2, "at": "q = (1/13, 1/13, 0)", "equivalent_wavevectors": 12, "frequency_cm-1": 32, "speed_km_per_s": 3.5, "lifetime_ps": 31, "percent_of_heat": 3.7}, {"branch": 2, "at": "q = (1/13, 0, 0)", "equivalent_wavevectors": 6, "frequency_cm-1": 23, "speed_km_per_s": 3.6, "lifetime_ps": 51, "percent_of_heat": 3.6}, {"branch": 1, "at": "q = (1/13, 0, 0)", "equivalent_wavevectors": 6, "frequency_cm-1": 23, "speed_km_per_s": 3.6, "lifetime_ps": 51, "percent_of_heat": 3.6}, {"branch": 1, "at": "q = (1/13, 1/13, 0)", "equivalent_wavevectors": 12, "frequency_cm-1": 29, "speed_km_per_s": 3.1, "lifetime_ps": 26, "percent_of_heat": 2.3}, {"branch": 2, "at": "q = (2/13, 1/13, 0)", "equivalent_wavevectors": 24, "frequency_cm-1": 50, "speed_km_per_s": 3.3, "lifetime_ps": 13, "percent_of_heat": 2.1}, {"branch": 3, "at": "q = (2/13, 1/13, 0)", "equivalent_wavevectors": 24, "frequency_cm-1": 77, "speed_km_per_s": 4.7, "lifetime_ps": 5.9, "percent_of_heat": 1.9}], "heat_capacity_weighted_anharmonic_linewidth_percent_of_frequency": 2.3, "cubic_forces_at_classical_thermal_displacements_percent_of_harmonic": 18, "four_phonon_percent_of_heat_carrying_phonons_scattering": 10, "tunnelling_percent_of_conductivity": 6}, "structure": {"cell": {"a": 4.06}, "sites": [["Rb", "1a", 0, 0, 0], ["Mg", "1b", 0.5, 0.5, 0.5], ["F", "3c", 0, 0.5, 0.5]], "relaxed_in": "r²SCAN", "starting_structure": "a calculated one from the Materials Project"}, "ground_state": {"method": "r²SCAN", "program": "dft", "energy_above_hull_meV_per_atom": 0, "magnetic_order": "none"}, "notes_on_the_results": {"notes": ["The conductivity would be 11% higher without four-phonon scattering, and 1% lower in the relaxation-time approximation.", "Our own correction for the longest sound waves, which phono3py's mesh samples poorly, gives 9% of the conductivity.", "The grains' walls are taken to scatter every phonon. The conductivity in grains includes 0.33 W/(m K) of tunnelling, which was calculated again with the walls' scattering added to the modes' widths.", "Tunnelling isn't calculated again for the mean values without four-phonon scattering and with one isotope of each element, but is held at 0.33 W/(m K).", "By the fitted force constants, the lowest optical mode at Γ is 156 cm⁻¹, with 49% of its kinetic energy on Rb, 37% on F and 15% on Mg; and the lowest mode of the waves that double the cell, at X, is 103 cm⁻¹, moving the atoms mostly across the wavevector, with 97% of its kinetic energy on Rb. A mode can be low because its atoms are heavy, so these shares needn't show which atom is held most loosely.", "A separate calculation of its harmonic spectrum, by frozen waves, found no imaginary mode at its own wavevectors."]}, "run_times": {"this_property": ["Drawing of randomly displaced supercells: 1 s on 4 vCPUs (Intel Xeon).", "r²SCAN single point, 78 runs: from 6 s (20 atoms, 2×2×2 k-mesh) to 17 s (30 atoms, 12 k-points) on 4 vCPUs (AMD EPYC), summing to 14 min.", "r²SCAN DFPT permittivity and Born charges with their ground state (5 atoms, 128 k-points, further k-points of its own for the field's response): 8 s on 4 vCPUs (AMD EPYC).", "phono3py and FourPhonon, phonon Boltzmann transport with three-phonon scattering and randomly sampled four-phonon processes, after a fit of force constants to given forces (5 atoms, 2,197 three-phonon q-points): 65 s on 16 vCPUs (Intel Xeon).", "Together these used 74 vCPU-minutes."]}}